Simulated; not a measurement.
{"formula": "Sc6Rh5Ge", "space_group": "Immm", "property": "relaxed structure and formation energy", "method": {"name": "r²SCAN", "program": "dft", "known_error": "On alloys and other crystals with few anions or none in our tests, it missed measured formation enthalpies by 0.05 eV per atom and volumes by 1.5% on average. Its competing phases and elements may have used any of our builds. Put on one zero, their energies agreed within 0.13 meV per atom in nine of ten, but about one magnetic run in fifty ended in another state."}, "notes": ["A learned potential took the relaxation's first steps, and DFT finished it. No distortion of lower symmetry was looked for, except any that an order of spins or orbitals brings, so the crystal may be unstable against one.", "The hull is built from a list of measured and predicted phases of these elements, in the same method. Most of those were relaxed by a learned potential and then loosely by DFT, which in a few left the potential's cell as it was.", "In our tests the cohesive energies of 22 transition metals missed by 0.4 eV per atom on average, and a compound carries its elements' errors in proportion.", "The states at the Fermi level are averaged over about 0.1 eV.", "A label such as Sc1 counts that element's sites, in the structure's order.", "The formation energy is relative to hcp Sc (ferromagnetic in r²SCAN, unlike the real metal; the moments lower that metal by about 40 meV per Sc atom), fcc Rh and diamond Ge.", "Our list of phases has no other structure of this formula, so none was compared."], "values": {"formation_energy_eV_per_atom": -0.981, "energy_above_hull_meV_per_atom": 71, "cohesive_energy_eV_per_atom": 5.58, "band_gap_eV": 0.0, "states_at_fermi_level_per_eV_per_atom": 0.37, "unenhanced_sommerfeld_coefficient_mJ_per_K2_per_mol_of_atoms": 0.88, "density_g_per_cm3": 7.0, "volume_Å3_per_atom": 16.94, "magnetic_order": "none", "dimensions_of_bonding": 3, "is_polar": false, "nearest_neighbours_Å": {"Sc–Rh": 2.76, "Sc–Ge": 2.82}, "neighbours": {"Sc1": "6 Rh (2 at 2.77, 2 at 2.79 and 2 at 2.85 Å), 2 Ge at 2.82 Å and 6 Sc (1 at 3.15, 4 at 3.26 and 1 at 3.32 Å)", "Sc2": "7 Rh at 2.76 to 2.82 Å, 1 Ge at 2.84 Å and 6 Sc at 3.19 to 3.27 Å", "Rh1": "8 Sc (4 at 2.77 and 4 at 2.82 Å), 2 Ge at 3.24 Å and 4 Rh at 3.24 Å", "Rh2": "8 Sc at 2.79 Å and 6 Rh (2 at 3.22 and 4 at 3.24 Å)", "Rh3": "8 Sc (2 at 2.76, 4 at 2.81 and 2 at 2.85 Å), 4 Rh (2 at 3.22 and 2 at 3.24 Å) and 2 Ge at 3.25 Å", "Ge": "8 Sc (4 at 2.82 and 4 at 2.84 Å) and 6 Rh (2 at 3.24 and 4 at 3.25 Å)"}, "lowest_mixture_of_other_formulas": [{"formula": "ScRh", "space_group": "Pm-3m", "share_of_atoms": 0.792, "formation_energy_eV_per_atom": -1.075, "structure_is_from": "the Materials Project"}, {"formula": "Sc4Ge3", "space_group": "I-43d", "share_of_atoms": 0.146, "formation_energy_eV_per_atom": -0.928, "structure_is_from": "OQMD"}, {"formula": "ScRhGe", "space_group": "P-62m", "share_of_atoms": 0.062, "formation_energy_eV_per_atom": -1.055, "structure_is_from": "the Materials Project"}], "energy_above_that_mixture_meV_per_atom": 71}, "structure": {"cell": {"a": 4.56, "b": 6.472, "c": 13.777}, "sites": [["Sc", "4g", 0, 0.2435, 0], ["Sc", "8l", 0, 0.2527, 0.3312], ["Rh", "2b", 0, 0.5, 0.5], ["Rh", "4i", 0, 0, 0.1668], ["Rh", "4j", 0.5, 0, 0.3322], ["Ge", "2c", 0.5, 0.5, 0]], "relaxed_in": "r²SCAN", "before_relaxation": {"source": "a calculated one from the Alexandria database", "space_group": "Immm", "cell": {"a": 4.585, "b": 6.513, "c": 13.834}, "sites": [["Sc", "4g", 0, 0.2435, 0], ["Sc", "8l", 0, 0.2528, 0.3313], ["Rh", "2b", 0, 0.5, 0.5], ["Rh", "4i", 0, 0, 0.167], ["Rh", "4j", 0.5, 0, 0.3327], ["Ge", "2c", 0.5, 0.5, 0]]}}, "notes_on_the_results": {"notes": ["No lower state came from starting with parallel spins."]}, "run_times": {"relaxation_and_ground_state": ["The learned potential PET-MAD, first guess at the structure, which DFT may not use (12 atoms): 20 s on 4 vCPUs (AMD EPYC).", "r²SCAN single point, 4 runs (12 atoms): from 14 s (160 k-points, light settings) to 25 s (160 k-points, spin-polarised, light settings) on 4 vCPUs (AMD EPYC), summing to 81 s.", "r²SCAN single point (12 atoms, 480 k-points): 10 s on 16 vCPUs (AMD EPYC).", "r²SCAN relaxation, 2 runs (12 atoms, 5 steps): 12 s (192 k-points) and 17 s (480 k-points) on 16 vCPUs.", "r²SCAN single point with band energies (12 atoms, 240 k-points, bands at 193 k-points): 14 s on 16 vCPUs (AMD EPYC).", "Together these used 21 vCPU-minutes."]}}